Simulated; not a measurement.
{"formula": "In2CrF6", "space_group": "P-1", "property": "magnetic ordering temperature, exchange couplings and magnons", "method": {"name": "r²SCAN+U (U = 1 eV on Cr) fit to collinear orders' energies, with a classical Monte Carlo", "program": "The DFT code and UppASD 6.0.2", "known_error": "On oxides and fluorides with a U it was mostly too low, and came within a quarter of the measured ordering temperature for 7 of 9 in our first test but only 1 of 11 in a second, where it gave 0.1 to 2 times the measured one, and it was far too high for a ferromagnetic iodide."}, "notes": ["The couplings are from the energies of collinear orders, with the relaxed crystal held. 30 runs were made, in cells of up to 36 atoms. The k-meshes have 18 to 48 points.", "The magnons are from linear spin-wave theory without anisotropy.", "The Curie–Weiss temperature is much rougher than an ordering temperature, and can have the wrong sign where couplings compete.", "A coupling's neighbours are the number of such pairs that an atom of its first site has, on average.", "With the same couplings, quantum spins S would have mean-field and Curie–Weiss temperatures (S + 1)/S times as large as these classical ones.", "With a U the couplings and magnons may still be too strong. Classical spins order too low, which can hide that in the temperature.", "The remaining notes are on the crystal's structure and ground state.", "In our tests on five chlorides and bromides, the gap in r²SCAN with a U was up to 1.5 eV too narrow. We have tested no fluoride, whose gap may be several eV too narrow.", "r²SCAN+U can choose the wrong magnetic order, or give one to a crystal that really has none."], "structure": {"cell": {"a": 5.263, "b": 5.101, "c": 5.265, "alpha": 102.16, "beta": 95.75, "gamma": 85.65}, "sites": [["In", "2i", 0.3381, 0.3259, 0.5509], ["Cr", "1a", 0, 0, 0], ["F", "2i", 0.0373, 0.7324, 0.6607], ["F", "2i", 0.1711, 0.2736, 0.8737], ["F", "2i", 0.3687, 0.9448, 0.2792]], "relaxed_in": "r²SCAN+U (U = 1 eV on Cr)", "starting_structure": "a calculated one from the Alexandria database"}, "values": {"neel_temperature_K": 2.7, "mean_field_temperature_K": 4.8, "curie_weiss_temperature_K": -2.8, "model_keeps_the_order": true, "magnon_bandwidth_meV": 0.84, "fastest_magnon_speed_km_per_s": 0.47, "slowest_magnon_speed_km_per_s": 0.08, "mean_spins_with_what_they_induce_μB": {"Cr": 4.0}, "chief_couplings": [{"pair": "Cr–Cr", "distance_Å": 5.1, "neighbours": 2, "spins": "opposed", "J_meV": -0.1}, {"pair": "Cr–Cr", "distance_Å": 5.26, "neighbours": 2, "spins": "parallel", "J_meV": 0.09}, {"pair": "Cr–Cr", "distance_Å": 5.26, "neighbours": 2, "spins": "opposed", "J_meV": 0.05}, {"pair": "Cr–Cr", "distance_Å": 6.51, "neighbours": 2, "spins": "parallel", "J_meV": 0.13}, {"pair": "Cr–Cr", "distance_Å": 7.06, "neighbours": 2, "spins": "opposed", "J_meV": -0.44}, {"pair": "Cr–Cr", "distance_Å": 8.07, "neighbours": 2, "spins": "parallel", "J_meV": 0.03}, {"pair": "Cr–Cr", "distance_Å": 9.12, "neighbours": 2, "spins": "parallel", "J_meV": -0.12}]}, "ground_state": {"method": "r²SCAN+U", "program": "dft", "energy_above_hull_meV_per_atom": 48, "magnetic_order": "antiferromagnetic"}, "notes_on_the_results": {"notes": ["They are fitted to E = −Σ J e·e over pairs of unit vectors, so a positive J favours parallel spins. There are 12 couplings, out to 9.1 Å, which take in those of longer bonds. Of the couplings, 5 are too small to tell from none, and taken as none. The fit misses the energies by 0.02 meV per spin, where those energies span 1.6 meV per spin.", "All of one atom's couplings add up to: Cr +1.24 meV. In such a sum each counts as positive where it favours this order. In the model, parallel spins lie 0.99 meV per spin above this order, with the structure held.", "In the model this order is stable against every small turn, so no spiral, canting or other order lies lower."]}, "run_times": {"this_property": ["r²SCAN+U single point, 30 runs (spin-polarised): from 8 s (18 atoms, 40 k-points) to 24 s (36 atoms, 24 k-points) on 16 vCPUs (AMD EPYC), summing to 7.0 min.", "UppASD, classical Heisenberg Monte Carlo temperature scan with the model's ground state and spin waves (2 spins and 14 couplings per cell, supercells of some thousands of spins): 20 s on 16 vCPUs (AMD EPYC).", "Together these used 1.9 vCPU-hours."]}}